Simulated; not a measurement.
{"formula": "Rb2FeF5", "space_group": "P4/mmm", "property": "refractive index and optical absorption", "method": {"name": "r²SCAN+U by independent particles, moved to HSE06's gap, without excitons, local fields, phonons or spin–orbit coupling", "program": "dft", "known_error": "We have no test on magnets, and in our tests on 54 other crystals with direct gaps over 1.2 eV, it missed the refractive index measured below the gap by 3% on average."}, "notes": ["In a magnet one shift for all transitions is crude, and those within an ion's own shell, which colour many such crystals, are missing.", "The onsets share the error of HSE06's gap. In our tests on 44 magnetic insulators of 3d metals, HSE06 missed the measured gap, mostly an edge of absorption, by 0.7 eV on average, and was usually too wide.", "The remaining notes are on the crystal's structure and ground state.", "In our tests on five chlorides and bromides, the gap in r²SCAN with a U was up to 1.5 eV too narrow. We have tested no fluoride, whose gap may be several eV too narrow.", "r²SCAN+U can choose the wrong magnetic order, or give one to a crystal that really has none."], "values": {"refractive_index_at_long_wavelengths": 1.44, "electronic_permittivity": 2.07, "refractive_index_at_589_nm": 1.45, "refractive_index_at_589_nm_by_polarisation": {"across c": 1.45, "along c": 1.44}, "birefringence_at_long_wavelengths": 0.01, "birefringence_at_589_nm": 0.012, "abbe_number": 55, "onset_of_direct_absorption_at_1_per_μm_eV": 5.8, "onset_above_band_gap_eV": 0.92, "onset_of_direct_absorption_at_10_per_μm_eV": 6.42, "direct_absorption_at_589_nm_per_μm": 0, "efficiency_of_an_ideal_solar_cell_0.5_μm_thick_by_direct_absorption_percent": 0.0}, "structure": {"cell": {"a": 6.218, "c": 3.957}, "sites": [["Rb", "2e", 0, 0.5, 0.5], ["Fe", "1a", 0, 0, 0], ["F", "1b", 0, 0, 0.5], ["F", "4j", 0.2179, 0.2179, 0]], "relaxed_in": "r²SCAN+U (U = 2.5 eV on Fe)", "starting_structure": "a calculated one from the Alexandria database"}, "ground_state": {"method": "r²SCAN+U", "program": "dft", "energy_above_hull_meV_per_atom": 18, "magnetic_order": "antiferromagnetic"}, "notes_on_the_results": {"notes": ["Every transition is moved up by 1.34 eV, which makes the least direct gap 4.88 eV, as in HSE06. That is also its band gap.", "The transition across r²SCAN+U's least direct gap is forbidden or nearly so: its Kane energy 2|p|²/m is under 0.01 eV. The first transition at that point whose mean Kane energy is 1 eV or more lies 1.82 eV higher.", "Direct absorption that is under 1 per μm, but can still matter in a thick piece, begins at the least direct gap of 4.88 eV.", "Some polarisation reaches 1 per μm at 5.80 eV, and at 6.27 eV all of them do, a spread of 0.47 eV. By axis, it is first reached at 5.80 eV across c and 6.27 eV along c. In between, the strongest absorption falls back to 1.5 per μm, at 6.23 eV.", "Up to 12 eV, the mean ε₂, smoothed by 0.1 eV, has 5 peaks, of which the lowest in energy and the most prominent are 2.1 at 6.5 eV, 0.98 at 7.8 eV, 1.7 at 8.5 eV and 0.78 at 10.5 eV.", "The remaining notes are on the crystal's structure and ground state.", "The crystal lies 18 meV per atom above another structure of this formula, a measured one (COD 7222978) in space group Pnma."]}, "run_times": {"this_property": ["HSE06 single point with band energies (16 atoms, 3×3×3 k-mesh, bands at 5 k-points, spin-polarised): 35 s on 16 vCPUs (Intel Xeon).", "r²SCAN+U single point with independent-particle optics (16 atoms, 5×5×5 k-mesh, 139 bands, k·p interpolation between the k-points, spin-polarised): 2.0 min on 4 vCPUs (Intel Xeon).", "r²SCAN+U single point with independent-particle optics (16 atoms, 5×5×5 k-mesh, 1 k-point for the optics, 43 empty bands, spin-polarised): 38 s on 4 vCPUs (Intel Xeon).", "Together these used 20 vCPU-minutes."]}}